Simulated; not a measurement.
{"material": "amorphous Fe₅₇B₂₀P₁₃Co₁₀", "nominal_atomic_percent": {"B": 20.0, "Co": 10.0, "Fe": 57.0, "P": 13.0}, "how_its_cells_were_made": "The learned potential PET-OMat-S 1.0 cooled 4 melts of about 100 atoms (starting temperature 2500 to 2700 K) at 68 to 74 K/ps, with its pressure corrected to DFT's, to 45% of their starting temperature, and then to 300 K in a few ps. VASP, in r²SCAN at one k-point, with collinear spin from a ferromagnetic start, then relaxed each glass's atoms and volume at 0 K. So fast a quench leaves more disorder than a real glass has, and the composition may really crystallise or unmix.", "cell": "Number 3 of 4. One cell's values scatter about the glass's.", "atoms_in_the_cell": {"B": 19, "Co": 10, "Fe": 56, "P": 13}, "structure": {"method": "A learned potential's quench, relaxed in r²SCAN by VASP.", "cubic_cell_side_angstrom": 10.075, "positions_angstrom": {"B": [[5.25, 9.38, 3.53], [0.12, 5.55, 9.44], [7.61, 4.01, 9.7], [0.37, 4.62, 2.44], [3.81, 9.93, 2.59], [4.94, 2.63, 4.39], [2.42, 1.99, 9.37], [4.54, 3.08, 1.24], [2.87, 4.45, 7.36], [4.35, 3.6, 7.36], [0.1, 9.43, 6.88], [0.19, 4.61, 4.25], [0.12, 6.27, 7.69], [6.93, 5.44, 8.83], [6.33, 8.14, 2.75], [7.46, 4.16, 1.35], [0.12, 1.96, 1.41], [7.48, 8.3, 8.16], [2.67, 6.87, 4.16]], "Co": [[9.58, 0.09, 1.34], [4.23, 7.73, 2.78], [3.82, 0.7, 4.44], [9.09, 7.81, 7.06], [9.22, 3.37, 5.36], [2.5, 2.36, 7.34], [2.86, 0.12, 8.63], [5.04, 2.04, 6.32], [1.07, 8.31, 8.29], [8.04, 7.24, 3.53]], "Fe": [[1.51, 5.35, 0.85], [7.48, 9.83, 3.25], [3.42, 6.1, 6.07], [9.71, 8.94, 4.79], [1.79, 0.84, 2.35], [5.84, 7.43, 4.66], [3.83, 8.36, 5.24], [5.53, 9.38, 1.36], [1.32, 7.35, 5.98], [6.91, 6.31, 6.94], [1.94, 8.86, 3.67], [0.22, 1.09, 5.73], [4.63, 1.75, 8.7], [9.07, 9.36, 9.11], [3.55, 3.92, 9.41], [1.94, 3.04, 1.18], [6.33, 3.57, 8.07], [5.53, 1.38, 2.7], [3.45, 2.83, 3.03], [5.92, 3.8, 2.72], [6.95, 2.5, 4.58], [7.77, 8.19, 1.04], [4.78, 5.62, 8.07], [6.61, 9.86, 9.09], [9.48, 3.76, 0.74], [5.69, 4.69, 0.24], [2.89, 9.01, 1.03], [6.25, 6.31, 1.82], [3.28, 3.55, 5.38], [5.48, 4.48, 5.69], [0.55, 6.58, 3.47], [6.33, 2.31, 0.4], [5.65, 8.41, 7.09], [3.42, 7.87, 7.81], [9.01, 6.06, 1.38], [8.58, 2.05, 9.13], [8.18, 0.0, 6.95], [3.78, 6.76, 0.03], [0.37, 2.66, 3.3], [6.18, 0.1, 5.3], [2.01, 9.73, 6.15], [1.12, 4.79, 6.26], [3.76, 1.24, 0.79], [8.87, 4.51, 8.07], [6.13, 7.26, 9.45], [9.14, 5.96, 5.54], [2.02, 5.95, 8.45], [8.48, 4.51, 3.17], [8.16, 2.17, 2.2], [3.78, 4.99, 1.67], [2.14, 4.79, 3.58], [0.58, 7.63, 0.53], [8.55, 6.77, 9.14], [1.07, 3.6, 9.01], [0.61, 0.91, 8.22], [4.36, 5.56, 3.89]], "P": [[0.07, 2.78, 7.19], [6.69, 1.42, 7.62], [9.59, 8.4, 2.57], [4.11, 0.13, 6.69], [8.77, 1.35, 4.28], [1.15, 9.85, 0.0], [7.52, 4.13, 6.26], [6.71, 5.48, 4.08], [2.01, 1.81, 4.67], [7.48, 0.43, 0.89], [2.36, 7.03, 2.01], [4.56, 9.11, 9.46], [7.65, 8.25, 5.52]]}}, "density": {"method": "The volume that VASP's r²SCAN gave after the learned potential's quench.", "known_error": "Against 31 measured amorphous metals it was 3% high on average, and its root-mean-square error in a change was 9%.", "g_per_cm3": 7.02}}